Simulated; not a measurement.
{"formula": "YCo2Ge2", "space_group": "I4/mmm", "property": "electron–phonon coupling and superconductivity", "method": {"name": "An attempt at harmonic phonons and their coupling to the electrons by linear response in r²SCAN, without spin–orbit coupling, and then at the isotropic Eliashberg equations, with an assumed μ* of 0.13, the conventional value (arXiv:cond-mat/9604124), which we take at the phonons' root mean square energy", "program": "dft", "known_error": "In our tests on 39 superconductors it gave 0.3 to 5.5 times the measured transition temperature, and typically 1.3 times, on 20 its λ was typically 1.5 times the value inferred from experiment, and a few metals that hardly superconduct, or don't, got transitions of up to 12 K."}, "notes": ["The remaining notes are on the crystal's structure and ground state.", "r²SCAN can give a metal moments that are too large, or that the real one lacks, and can choose the wrong order."], "caution": "Some of these results are doubtful; see the notes after them.", "structure": {"cell": {"a": 4.003, "c": 9.853}, "sites": [["Y", "2a", 0, 0, 0], ["Co", "4d", 0, 0.5, 0.25], ["Ge", "4e", 0, 0, 0.3694]], "relaxed_in": "r²SCAN", "starting_structure": "a calculated one from the Materials Project"}, "values": {"electron_phonon_coupling_lambda": null, "superconducting_temperature_K": null}, "ground_state": {"method": "r²SCAN", "program": "dft", "energy_above_hull_meV_per_atom": 0, "magnetic_order": "antiferromagnetic"}, "notes_on_the_results": {"notes": ["No value is given. The ground state has moments, which a run in PBEsol didn't keep, and this calculation is of the crystal without them.", "The run's numbers follow all the same. They may be far off.", "The DFT code relaxed the crystal again in r²SCAN, where its volume is 1.7% smaller and its cell's proportions change by 4%. Linear response gave its harmonic phonons and their coupling to the electrons, on a mesh that stands for a supercell 11 Å wide. The electrons' smearing of 0.4 eV, with which the phonons were calculated, can hide a weak charge-density wave. For the sums over the Fermi surface, the phonons and their coupling were interpolated onto a much denser mesh.", "Coupling: λ = 0.18, with 0.46 states per eV per atom at r²SCAN's Fermi level. The phonons that couple have a logarithmic mean of 18.8 meV and a root mean square of 22.0 meV, so λ⟨ω²⟩ = 87 meV². That product goes inversely as the mass of the atoms that move, so it weighs light atoms most, and compares the strength of scattering only between crystals of like masses. The highest phonon is 38.1 meV.", "Phonons under 18.9 meV give half of λ. By wavevector, the 44% of the zone that couples most strongly gives half. The three lowest of the 15 branches give 33%. By the atoms that move, Y gives 0.05, Co gives 0.06 and Ge gives 0.07.", "Transition: the isotropic Eliashberg equations give none down to 0.1 K with an assumed repulsion of μ* = 0.13, or even 0.10.", "The coupling makes the electrons 1 + λ = 1.18 times as heavy, and with that their heat capacity over the temperature is γ = 6.46 mJ/(mol K²) per formula unit. The bands alone give a plasma energy of E = 3.9 eV and a Fermi speed of v = 0.44 × 10⁶ m/s, in the mean over directions. With no isotropic transition, no gap, penetration depth or coherence length is given.", "With an eighth of the points on the mesh for the Fermi surface, λ comes out within 1%. The full mesh's density of states is within 3% of the converged one. The phonons' own mesh wasn't refined. At q = (0.5, 0, 0.5) in the reciprocal axes of the cell that is given, where a distortion would double the primitive cell, the phonons are merely interpolated, so an instability there could be missed.", "The remaining notes are on the crystal's structure and ground state.", "In its magnetic order, a distortion strains the crystal by up to 1.1%, which is averaged out in the structure that is given."]}, "run_times": {"this_property": ["r²SCAN single point, 2 runs (5 atoms): 6 s (128 k-points) and 9 s (1,125 k-points) on 4 vCPUs (AMD EPYC).", "r²SCAN relaxation (5 atoms, 512 k-points, 6 steps): 13 s on 4 vCPUs (AMD EPYC).", "r²SCAN DFPT electron–phonon coupling with its ground state, Boltzmann resistivity and Eliashberg equations (5 atoms, 432 k-points, 16-point q-mesh, 8,192-point fine k- and q-mesh): 39 min on 16 vCPUs (AMD EPYC).", "Together these used 11 vCPU-hours."]}}